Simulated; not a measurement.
{"formula": "Ni2NbSn", "space_group": "Fm-3m", "property": "surface energy and work function", "of": {"face": "(1 1 0)", "termination": "Ni2NbSn, with Ni2NbSn at 2.17 Å beneath it as cut"}, "method": {"name": "r²SCAN on a slab", "program": "dft", "known_error": "In our r²SCAN tests, work functions were 0.2 eV too low on average and up to 0.7 (37 faces of 16 crystals), and five elements' mean surface energies within 21% of measurement; compounds' are untested."}, "notes": ["The slab has no spin, so any moment that Ni would take up at the face is left out.", "The surface stress is rough: in our test on one face of a metal, it went from 0.8 to 1.9 N/m with the mesh and the thickness.", "The cut breaks 15.0 Nb–Sn (3.07 Å), 15.0 Ni–Nb (2.66 Å), 15.0 Ni–Ni (3.07 Å) and 15.0 Ni–Sn (2.66 Å) bonds per nm², for the two new faces together.", "The slab is bare and stoichiometric. A learned potential (PET-OMat) chose its cut and starting positions, from which r²SCAN relaxed it. A reconstruction may have been missed, and no other thickness was tried.", "The values leave out spin–orbit coupling.", "The remaining notes are on the crystal's structure and ground state.", "A real form can lie above another if it is made at high pressure or temperature. DFT can also misrank two forms, as r²SCAN puts rutile above anatase, and hcp Co above bcc."], "structure": {"cell": {"a": 6.149}, "sites": [["Ni", "8c", 0.25, 0.25, 0.25], ["Nb", "4a", 0, 0, 0], ["Sn", "4b", 0.5, 0.5, 0.5]], "relaxed_in": "r²SCAN", "starting_structure": "a measured one from the Crystallography Open Database", "slab": {"atoms": 28, "thickness_A": 15.2, "surface_cell": {"a": 4.35, "b": 6.15, "gamma": 90.0}}}, "values": {"surface_energy_J_per_m2": 1.45, "work_function_eV": 4.62, "tensile_surface_stress_averaged_over_directions_N_per_m": 3.6, "outer_atoms_move_out_from_slab_middle_A": {"Ni": -0.21, "Nb": -0.07, "Sn": 0.33}}, "ground_state": {"method": "r²SCAN", "program": "dft", "energy_above_hull_meV_per_atom": 88, "magnetic_order": "none"}, "notes_on_the_results": {"notes": ["The remaining notes are on the crystal's structure and ground state.", "Another structure of this formula, one from Alexandria in space group P6_3/mmc, lies 47 meV per atom below the crystal."]}, "run_times": {"this_property": ["The learned potential PET-OMat, first guess at the structure, which DFT may not use (4 atoms): 8 s on 4 vCPUs (Intel Xeon).", "The learned potential PET-OMat, screening and relaxations of candidate slabs, 3 runs (at most 112 atoms): from 33 s (1 face) to 2.0 min (8 faces) on 16 vCPUs, summing to 3.4 min.", "r²SCAN relaxation in a fixed cell, 6 runs (cell with vacuum): from 18 s (16 atoms, 81 k-points, 5 steps) to 77 s (40 atoms, 36 k-points, 5 steps) on 16 vCPUs (AMD EPYC), summing to 4.7 min.", "r²SCAN single point, 6 runs: from 25 s (20 atoms, 169 k-points, cell with vacuum) to 87 s (40 atoms, 81 k-points, cell with vacuum) on 16 vCPUs (AMD EPYC), summing to 5.8 min.", "r²SCAN single point, 5 runs: from 41 s (4 atoms, 3,211 k-points) to 74 s (4 atoms, 3,510 k-points) on 4 vCPUs (AMD EPYC), summing to 5.0 min.", "Together these used 4.0 vCPU-hours.", "These runs were for 6 cuts of its faces together."]}}